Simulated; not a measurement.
{"formula": "Cd2OS", "space_group": "I-42d", "property": "relaxed structure and formation energy", "method": {"name": "r²SCAN", "program": "dft", "known_error": "On compounds other than oxides and halides in our tests, it missed measured formation enthalpies by 0.06 eV per atom and volumes by 1.6% on average. Its competing phases and elements may have used any of our builds. Put on one zero, their energies agreed within 0.13 meV per atom in nine of ten, but about one magnetic run in fifty ended in another state."}, "notes": ["A learned potential took the relaxation's first steps, and DFT finished it. No distortion of lower symmetry was looked for, except any that an order of spins or orbitals brings, so the crystal may be unstable against one.", "The hull is built from a list of measured and predicted phases of these elements, in the same method. Most of those were relaxed by a learned potential and then loosely by DFT, which in a few left the potential's cell as it was.", "The formation energy is relative to hcp Cd, O₂ molecules and orthorhombic S₈.", "Our list of phases has no other structure of this formula, so none was compared.", "The gap of an oxide of Zn, Cd, In or tetravalent Sn in r²SCAN is often half the real one."], "caution": "Some of these results are doubtful; see the notes after them.", "values": {"formation_energy_eV_per_atom": -0.961, "energy_above_hull_meV_per_atom": 72, "cohesive_energy_eV_per_atom": 2.95, "band_gap_eV": 0.65, "gap_is_direct": true, "least_direct_gap_eV": 0.65, "density_g_per_cm3": 5.59, "volume_Å3_per_atom": 20.26, "magnetic_order": "none", "dimensions_of_bonding": 3, "is_polar": false, "nearest_neighbours_Å": {"Cd–O": 2.21, "Cd–S": 2.54}, "neighbours": {"Cd": "2 O at 2.21 Å (121° apart) and 2 S at 2.54 Å [CdO₂S₂ tetrahedron, angles 98 to 121°]", "O": "4 Cd at 2.21 Å", "S": "4 Cd at 2.54 Å"}, "shortest_distances_of_other_pairs_Å": {"Cd–Cd": 3.49}, "lowest_mixture_of_other_formulas": [{"formula": "CdO", "space_group": "Fm-3m", "share_of_atoms": 0.5, "formation_energy_eV_per_atom": -1.257, "structure_is_from": "the Materials Project"}, {"formula": "CdS", "space_group": "P6_3mc", "share_of_atoms": 0.5, "formation_energy_eV_per_atom": -0.81, "structure_is_from": "the Materials Project"}], "energy_above_that_mixture_meV_per_atom": 72}, "structure": {"cell": {"a": 5.477, "c": 10.806}, "sites": [["Cd", "8d", 0.1973, 0.25, 0.125], ["O", "4a", 0, 0, 0], ["S", "4b", 0, 0, 0.5]], "relaxed_in": "r²SCAN", "before_relaxation": {"source": "a calculated one from the Alexandria database", "space_group": "I-42d", "cell": {"a": 5.553, "c": 10.954}, "sites": [["Cd", "8d", 0.2012, 0.25, 0.125], ["O", "4a", 0, 0, 0], ["S", "4b", 0, 0, 0.5]]}}, "notes_on_the_results": {"notes": ["With a gap as narrow as this crystal's, r²SCAN can put the wrong valley lowest, as it does in Ge.", "Through its 2 O and 2 S, Cd shares corners with 12 Cd (Cd–O/S–Cd 104 to 116°).", "The relaxed crystal is itself among the listed phases, one from Alexandria.", "No moments survive from a start with parallel spins.", "The band gap is direct, at Γ."]}, "run_times": {"relaxation_and_ground_state": ["The learned potential PET-MAD, first guess at the structure, which DFT may not use (8 atoms): 18 s on 4 vCPUs (AMD EPYC).", "r²SCAN single point, 3 runs (8 atoms): from 12 s (75 k-points, spin-polarised) to 16 s (256 k-points) on 4 vCPUs (Intel Xeon), summing to 42 s.", "r²SCAN relaxation (8 atoms, 147 k-points, 4 steps): 7 s on 4 vCPUs (Intel Xeon 6975P-C).", "r²SCAN single point with band energies, 2 runs (8 atoms, 147 k-points): 11 s (bands at 90 k-points) and 13 s (bands at 3 k-points) on 4 vCPUs.", "Together these used 6.1 vCPU-minutes."]}}